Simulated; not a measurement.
{"formula": "CaMgSi2O6", "space_group": "C2/c", "property": "phonon spectrum", "method": {"name": "harmonic phonons by finite displacements in r²SCAN", "program": "Our DFT code for the forces and phonopy 4.13 for the interpolation, with our own scripts for the force constants and sums", "known_error": "In our tests of r²SCAN, 11 of 136 crystals with a measured structure had an imaginary mode, and in 7 crystals whose lowest mode was at 20i to 73i cm⁻¹, VASP's lay within 9 cm⁻¹ of it."}, "notes": ["The force constants are from frozen waves at 6 distinct wavevectors, on a superlattice that is at least 11 Å across.", "The LO–TO splitting is from Born charges and ε∞ found by perturbation theory in our DFT code with r²SCAN.", "The optical frequencies at Γ are without the shift of the longitudinal modes.", "The zone's boundary is listed only where a wave doubles the cell.", "The dispersion's lines are in the reciprocal axes of the conventional cell, and run from Γ up to the wave that doubles the primitive cell. A point with * is interpolated, which is least sure for the lowest branches, and can make a real mode imaginary. At ζ = 0 the longitudinal modes have their shift for that direction.", "A negative frequency is an imaginary one.", "Wavevectors q are in the reciprocal axes of the conventional cell.", "The remaining notes are on the crystal's structure and ground state.", "The gap in r²SCAN is typically 20 to 30% too narrow, by our tests."], "caution": "Some of these results are doubtful; see the notes after them.", "structure": {"cell": {"a": 10.012, "b": 9.699, "c": 5.505, "beta": 110.84}, "sites": [["Ca", "4e", 0, 0.107, 0.25], ["Mg", "4e", 0, 0.7601, 0.25], ["Si", "8f", 0.1996, 0.417, 0.1987], ["O", "8f", 0.1143, 0.2751, 0.1114], ["O", "8f", 0.1272, 0.096, 0.6861], ["O", "8f", 0.1547, 0.4882, 0.4315]], "relaxed_in": "r²SCAN", "starting_structure": "a calculated one from the Materials Project"}, "values": {"has_imaginary_modes": true, "most_imaginary_frequency_cm-1": -46, "most_imaginary_at": "q = (1, 0, 0)", "highest_frequency_cm-1": 1120, "optical_frequencies_at_gamma_cm-1": [56, 75, 80, 119, 157, 161, 169, 170, 179, 202, 248, 252, 258, 259, 266, 276, 277, 297, 298, 306, 307, 334, 338, 353, 368, 399, 409, 413, 423, 425, 469, 471, 476, 481, 504, 508, 515, 519, 552, 584, 603, 613, 628, 733, 740, 873, 883, 919, 956, 956, 975, 999, 1006, 1016, 1020, 1032, 1039], "highest_longitudinal_frequency_at_gamma_cm-1": 1120, "frequencies_at_zone_boundary_cm-1": {"q = (1, 0, 0)": [-46, 45, 85, 105, 115, 141, 141, 151, 166, 185, 192, 199, 202, 221, 244, 249, 253, 265, 270, 272, 288, 297, 299, 325, 350, 352, 356, 374, 402, 406, 442, 442, 446, 452, 454, 463, 490, 500, 500, 514, 544, 556, 575, 580, 624, 637, 725, 749, 880, 914, 924, 956, 957, 987, 988, 996, 1010, 1023, 1057, 1111], "q = (1/2, 1/2, 0)": [39, 59, 74, 88, 99, 116, 134, 147, 158, 183, 184, 198, 203, 220, 232, 242, 256, 258, 271, 293, 300, 308, 317, 324, 331, 342, 352, 370, 390, 412, 425, 436, 448, 456, 474, 481, 481, 498, 515, 522, 528, 533, 583, 601, 624, 631, 729, 744, 876, 896, 949, 956, 956, 974, 995, 1004, 1022, 1027, 1037, 1109], "q = (1/2, 1/2, 1/2)": [62, 99, 102, 124, 142, 148, 165, 172, 179, 190, 194, 209, 224, 231, 237, 246, 253, 254, 262, 277, 303, 308, 317, 325, 335, 339, 347, 370, 378, 404, 413, 415, 433, 435, 450, 471, 492, 500, 525, 547, 554, 557, 587, 597, 650, 668, 676, 677, 896, 897, 914, 929, 988, 998, 1015, 1016, 1038, 1044, 1055, 1057], "q = (1, 0, 1/2)": [83, 83, 122, 122, 149, 149, 183, 183, 191, 191, 202, 202, 214, 214, 234, 234, 265, 265, 284, 284, 295, 295, 309, 309, 329, 329, 372, 372, 400, 400, 411, 411, 446, 446, 459, 459, 490, 490, 534, 534, 550, 550, 587, 587, 654, 654, 681, 681, 894, 894, 918, 918, 1002, 1002, 1023, 1023, 1038, 1038, 1049, 1049], "q = (0, 0, 1/2)": [89, 89, 102, 102, 128, 128, 166, 166, 178, 178, 207, 207, 235, 235, 236, 236, 254, 254, 280, 280, 295, 295, 318, 318, 338, 338, 348, 348, 387, 387, 424, 424, 435, 435, 449, 449, 500, 500, 540, 540, 562, 562, 607, 607, 651, 651, 676, 676, 899, 899, 917, 917, 997, 997, 1010, 1010, 1032, 1032, 1068, 1068]}, "dispersion_cm-1": {"(ζ, 0, 0)": {"ζ = 0": [0, 0, 0, 59, 75, 80, 119, 157, 161, 170, 174, 179, 202, 248, 254, 258, 259, 276, 277, 286, 297, 298, 307, 307, 338, 353, 368, 382, 399, 413, 421, 423, 426, 469, 471, 476, 481, 504, 508, 515, 519, 552, 586, 603, 627, 628, 733, 739, 873, 883, 956, 956, 975, 975, 999, 1006, 1020, 1032, 1039, 1091], "ζ = 1/2*": [18, 60, 70, 103, 105, 122, 132, 133, 137, 167, 180, 189, 222, 235, 245, 250, 258, 265, 268, 275, 283, 301, 309, 330, 341, 355, 365, 377, 390, 412, 426, 435, 440, 459, 461, 475, 489, 497, 506, 527, 529, 532, 584, 596, 624, 637, 728, 745, 876, 896, 946, 955, 957, 986, 995, 1007, 1010, 1022, 1052, 1102], "ζ = 1": [-46, 45, 85, 105, 115, 141, 141, 151, 166, 185, 192, 199, 202, 221, 244, 249, 253, 265, 270, 272, 288, 297, 299, 325, 350, 352, 356, 374, 402, 406, 442, 442, 446, 452, 454, 463, 490, 500, 500, 514, 544, 556, 575, 580, 624, 637, 725, 749, 880, 914, 924, 956, 957, 987, 988, 996, 1010, 1023, 1057, 1111]}, "(0, ζ, 0)": {"ζ = 0": [0, 0, 0, 56, 75, 80, 119, 161, 169, 170, 175, 179, 202, 248, 252, 258, 259, 266, 277, 295, 298, 305, 306, 307, 334, 338, 353, 368, 409, 413, 421, 425, 426, 469, 476, 477, 496, 504, 508, 519, 547, 552, 584, 603, 613, 628, 733, 740, 873, 916, 919, 956, 956, 975, 999, 1006, 1016, 1023, 1032, 1120], "ζ = 1/2*": [24, 73, 83, 83, 92, 99, 133, 159, 159, 165, 180, 191, 207, 221, 238, 250, 256, 279, 282, 286, 299, 301, 306, 312, 328, 350, 356, 367, 408, 409, 430, 434, 438, 463, 468, 469, 491, 502, 510, 511, 542, 557, 576, 590, 628, 629, 729, 745, 876, 915, 921, 956, 957, 981, 994, 1003, 1012, 1028, 1039, 1116], "ζ = 1": [-46, 45, 85, 105, 115, 141, 141, 151, 166, 185, 192, 199, 202, 221, 244, 249, 253, 265, 270, 272, 288, 297, 299, 325, 350, 352, 356, 374, 402, 406, 442, 442, 446, 452, 454, 463, 490, 500, 500, 514, 544, 556, 575, 580, 624, 637, 725, 749, 880, 914, 924, 956, 957, 987, 988, 996, 1010, 1023, 1057, 1111]}, "(0, 0, ζ)": {"ζ = 0": [0, 0, 0, 59, 75, 80, 119, 157, 161, 170, 170, 179, 202, 248, 253, 258, 259, 267, 276, 277, 297, 298, 306, 307, 338, 339, 353, 368, 399, 409, 413, 423, 440, 469, 471, 476, 481, 508, 515, 519, 551, 552, 589, 603, 628, 660, 733, 739, 873, 883, 922, 956, 975, 999, 1002, 1006, 1020, 1032, 1039, 1096], "ζ = 1/4*": [62, 64, 93, 108, 115, 134, 142, 163, 168, 180, 189, 198, 206, 221, 222, 250, 251, 254, 259, 269, 294, 301, 310, 314, 344, 345, 357, 366, 391, 414, 419, 423, 441, 441, 457, 479, 497, 501, 521, 522, 549, 571, 592, 598, 631, 656, 700, 725, 883, 893, 912, 950, 981, 996, 1000, 1022, 1026, 1033, 1040, 1089], "ζ = 1/2": [89, 89, 102, 102, 128, 128, 166, 166, 178, 178, 207, 207, 235, 235, 236, 236, 254, 254, 280, 280, 295, 295, 318, 318, 338, 338, 348, 348, 387, 387, 424, 424, 435, 435, 449, 449, 500, 500, 540, 540, 562, 562, 607, 607, 651, 651, 676, 676, 899, 899, 917, 917, 997, 997, 1010, 1010, 1032, 1032, 1068, 1068]}}, "density_of_states": {"bin_width_cm-1": 100, "percent_of_modes": [5, 14, 17, 13, 14, 11, 5, 2, 2, 8, 10, 0], "percent_imaginary": 0.1}, "mean_frequency_cm-1": null, "zero_point_energy_meV_per_atom": null, "vibrational_entropy_J_per_K_mol_atoms": null, "isochoric_heat_capacity_J_per_K_mol_atoms": null}, "measured": ["Measured: highest zone-centre phonon 1074 cm⁻¹ (powder, FTIR absorption peak)."], "ground_state": {"method": "r²SCAN", "program": "our DFT code", "energy_above_hull_meV_per_atom": 80, "magnetic_order": "none"}, "notes_on_the_results": {"notes": ["There are imaginary modes at 1 of the 6 wavevectors that were calculated. The lowest calculated mode is 46i cm⁻¹ at the zone-boundary point q = (1, 0, 0). It has 83% of its kinetic energy on O. O moves furthest. So the crystal would distort at 0 K, unless zero-point motion prevents it. Heat can make such a structure stable, which harmonic phonons can't show.", "The sums over the modes don't count as values, since they need every mode to be real. With every imaginary mode taken as a real one of the same size, the sums over the zone give a mean frequency of 476 cm⁻¹, a zero-point energy of 88.5 meV per atom, and at 298 K an entropy of 15.5 and a heat capacity of 16.5 J/(K·mol of atoms). The lowest gap in the spectrum runs from 749 to 873 cm⁻¹.", "The remaining notes are on the crystal's structure and ground state.", "The crystal lies 80 meV per atom above another structure of this formula, a measured one (COD 1000007) in space group C2/c too but with its atoms arranged differently."]}, "run_times": {"this_property": ["Our DFT code, r²SCAN single point (20 atoms, 4×4×4 k-mesh): 21 s on 4 vCPUs (AMD EPYC).", "Our DFT code, r²SCAN single point, 140 runs: from 8 s (20 atoms, 4×4×4 k-mesh) to 47 s (40 atoms, 32 k-points) on 16 vCPUs, summing to 41 min.", "Our DFT code, r²SCAN DFPT permittivity and Born charges with their ground state (20 atoms, 36 k-points, further k-points of its own for the field's response): 23 s on 16 vCPUs (Intel Xeon).", "phonopy, phonon spectrum and thermal properties from given force constants (20 atoms): 17 s on 4 vCPUs (Intel Xeon).", "phonopy, phonon density of states from given force constants (20 atoms): 5 s on 4 vCPUs (Intel Xeon).", "phonopy, phonon dispersion from given force constants (20 atoms): 2 s on 4 vCPUs (Intel Xeon).", "Together these used 11 vCPU-hours."]}}